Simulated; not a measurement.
{"formula": "Al2(HPO3)3", "space_group": "P6_3/m", "property": "spin–orbit splittings at the band edges", "method": {"name": "r²SCAN with spin–orbit coupling", "program": "dft", "known_error": "In our tests on 11 semiconductors with no atom heavier than tellurium, r²SCAN's split-off energies were typically 5% under the measured ones (in Carrier and Wei, arXiv:cond-mat/0403409), while its gaps are usually too narrow, and its spin splittings have had only one test against measurement (Sakano et al., arXiv:1205.3005)."}, "notes": ["The bands, and so the gap, were made self-consistent with spin–orbit coupling, with no atom moved.", "The crystal has an inversion, which with time reversal keeps every level twofold, so no band's spins are split.", "The remaining notes are on the crystal's structure and ground state.", "The gap in r²SCAN is typically 20 to 30% too narrow, by our tests."], "values": {"r²SCAN_gap_without_the_coupling_eV": 7.27, "r²SCAN_gap_with_the_coupling_eV": 7.27, "valence_top_at": "M", "conduction_bottom_at": "Γ", "valence_spin_splitting_meV": 0, "valence_spin_splitting_coefficient_α_eV_Å": 0, "conduction_spin_splitting_meV": 0, "conduction_spin_splitting_coefficient_α_eV_Å": 0}, "structure": {"cell": {"a": 7.878, "c": 7.105}, "sites": [["Al", "4f", "1/3", "2/3", 0.0555], ["H", "6h", 0.0152, 0.1764, 0.25], ["P", "6h", 0.3612, 0.0495, 0.25], ["O", "6h", 0.1367, 0.5175, 0.25], ["O", "12i", 0.1654, 0.7217, 0.571]], "relaxed_in": "r²SCAN", "starting_structure": "a measured one from the Crystallography Open Database"}, "ground_state": {"method": "r²SCAN", "program": "dft", "energy_above_hull_meV_per_atom": 0, "magnetic_order": "none"}, "notes_on_the_results": {"notes": ["Without the coupling, neither edge is a threefold level that lies clear of the other bands, so no split-off energy is given."]}, "run_times": {"this_property": ["r²SCAN+SOC single point with band energies (34 atoms, 36 k-points, with a search for the band edges over many further k-points): 14 s on 16 vCPUs (AMD EPYC)."]}}